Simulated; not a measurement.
{"material": "amorphous Ba₀.₈Ge₀.₂O₁.₂ on GaSb", "family": "amorphous insulators on silicon, germanium and other cubic channels", "design": {"channel": "GaSb", "host": "Ba", "guest": "Ge", "share": 0.2, "nitrogen": 0}, "what": "one periodic stack of amorphous Ba₀.₈Ge₀.₂O₁.₂ and GaSb(001), with two interfaces", "formula": "Ba52Ga48Ge13O90Sb40", "method": "A stack is periodic, with two abrupt interfaces on GaSb(001), and has no native oxide, interlayer, hydrogen or fixed charge. Both of the channel's faces end in Ga. The insulator has just enough extra anions to take the electrons of the faces' cut bonds. The insulator was melted and quenched between the faces by the learned potential PET-MAD, with every mass set to 25 u, under restraints that keep the channel whole, its back bonds free of anions, the anions apart and the film unpolarised. Then r²SCAN relaxed it for up to about eight steps at one k-point, with the channel's inner planes held, and lined up the two sides by the potentials at their atoms. The insulator's edges are medians over 6 cells of the glass alone, which PET-MAD quenched and r²SCAN relaxed. They are from PBE0 with 1/ε∞ of exact exchange, in one snapshot of PET-MAD's zero-point and 300 K vibrations. The channel's edges are HSE06's at r²SCAN's lattice, with the valence edge raised as spin–orbit coupling raises r²SCAN's. The code is our DFT code, but for the channel's lattice and spin–orbit shift and the glass's ε∞, which are VASP's.", "check_against_measurements": {"summary": "This method failed its check, against internal photoemission from one group on 12 channels and photoemission from seven groups on silicon. Between channels, a change in the insulator's conduction edge over the channel's valence edge was 0.68 eV off (root mean square), where 0.5 was allowed and predicting no change gives 0.70. A change of insulator was 0.69 eV off for electrons, against 0.64, and 0.87 for holes, against 0.92. Without silica, both were about twice as far off as predicting no change. Against internal photoemission, the conduction edges of insulators other than silica lay 0.5 eV too low on silicon, on average, and 0.5 eV too high on germanium. Barriers for holes were 0.7 eV too high on average, and Al₂O₃'s and HfO₂'s on silicon 0.9 to 2.3 eV too high. Nine of the alloy channels weren't compared, SiGe among them. The channel's gap, which the barrier for electrons subtracts, is unchecked, as are the density, the permittivity and the bonds.", "properties": {}}, "caveats": ["The potential feels no long-range field, and it sets where the ions near the interface end up, and so the interface's dipole. Melting eight pairs again in r²SCAN moved their mean barriers by up to 0.7 eV, and the standard errors leave that out.", "A stack has a gap if r²SCAN gives it over 0.3 eV at its one k-point. The others are averaged in, and the mean is unsound if they are the majority.", "By our own rule, a cell is partly crystallised if its cations' strongest Bragg peak is over half a perfect crystal's. Glassy ones have 0.15 to 0.4 of it, and some lie between.", "The hybrid's gaps of these glasses can miss those of real films by about 2 eV either way. Silica's is 9.9 eV against a measured 8.9 (Afanas'ev and Stesmans, 2000)."], "this_stack": {"electron_barrier_ev": 0.971, "hole_barrier_ev": 3.184, "r2scan_gap_at_one_k_point_ev": 1.148}, "mean_of_all_stacks": {"electron_barrier_ev": 1.635, "hole_barrier_ev": 2.52, "percent_with_a_gap": 90.0}, "partly_crystallised": false, "strongest_bragg_peak_of_the_cations": 0.204, "mean_atom_of_the_channel_faces": {"bonds_to_insulator_anions": 2.0, "bonds_to_insulator_cations": 0.0, "bonds_along_the_face": 0.0, "share_with_under_four_bonds": 0.0}, "largest_force_left_ev_angstrom": 0.137, "quench_ps": 13.8, "structure_from_learned_potential": {"lattice_angstrom": [[12.272, 0.0, 0.0], [0.0, 12.272, 0.0], [0.0, 0.0, 39.416]], "sites_fractional": [["Ga", 0.9803, 0.9622, 0.3826], ["Ga", 0.2896, 0.2852, 0.3946], ["Ga", 0.0373, 0.5248, 0.3921], ["Ga", 0.2288, 0.7267, 0.3917], ["Ga", 0.5279, 0.0256, 0.3955], ["Ga", 0.7215, 0.2247, 0.3914], ["Ga", 0.4748, 0.4818, 0.3897], ["Ga", 0.7698, 0.772, 0.3958], ["Sb", 0.1368, 0.3784, 0.3517], ["Sb", 0.3809, 0.1287, 0.3541], ["Sb", 0.1319, 0.8656, 0.3476], ["Sb", 0.3715, 0.6245, 0.3514], ["Sb", 0.6213, 0.3715, 0.3514], ["Sb", 0.8681, 0.1202, 0.3493], ["Sb", 0.6249, 0.8744, 0.3543], ["Sb", 0.8758, 0.6241, 0.3536], ["Ga", 0.001, 0.2507, 0.3127], ["Ga", 0.2539, 0.0041, 0.3125], ["Ga", 0.9976, 0.7462, 0.3114], ["Ga", 0.2518, 0.503, 0.3107], ["Ga", 0.499, 0.2479, 0.3117], ["Ga", 0.7441, 0.9945, 0.3114], ["Ga", 0.501, 0.7512, 0.3132], ["Ga", 0.751, 0.4996, 0.3131], ["Sb", 0.125, 0.125, 0.2724], ["Sb", 0.375, 0.375, 0.2724], ["Sb", 0.125, 0.625, 0.2724], ["Sb", 0.375, 0.875, 0.2724], ["Sb", 0.625, 0.125, 0.2724], ["Sb", 0.875, 0.375, 0.2724], ["Sb", 0.625, 0.625, 0.2724], ["Sb", 0.875, 0.875, 0.2724], ["Ga", 0.0, 0.0, 0.2335], ["Ga", 0.25, 0.25, 0.2335], ["Ga", 0.0, 0.5, 0.2335], ["Ga", 0.25, 0.75, 0.2335], ["Ga", 0.5, 0.0, 0.2335], ["Ga", 0.75, 0.25, 0.2335], ["Ga", 0.5, 0.5, 0.2335], ["Ga", 0.75, 0.75, 0.2335], ["Sb", 0.125, 0.375, 0.1946], ["Sb", 0.375, 0.125, 0.1946], ["Sb", 0.125, 0.875, 0.1946], ["Sb", 0.375, 0.625, 0.1946], ["Sb", 0.625, 0.375, 0.1946], ["Sb", 0.875, 0.125, 0.1946], ["Sb", 0.625, 0.875, 0.1946], ["Sb", 0.875, 0.625, 0.1946], ["Ga", 0.0, 0.25, 0.1557], ["Ga", 0.25, 0.0, 0.1557], ["Ga", 0.0, 0.75, 0.1557], ["Ga", 0.25, 0.5, 0.1557], ["Ga", 0.5, 0.25, 0.1557], ["Ga", 0.75, 0.0, 0.1557], ["Ga", 0.5, 0.75, 0.1557], ["Ga", 0.75, 0.5, 0.1557], ["Sb", 0.125, 0.125, 0.1168], ["Sb", 0.375, 0.375, 0.1168], ["Sb", 0.125, 0.625, 0.1168], ["Sb", 0.375, 0.875, 0.1168], ["Sb", 0.625, 0.125, 0.1168], ["Sb", 0.875, 0.375, 0.1168], ["Sb", 0.625, 0.625, 0.1168], ["Sb", 0.875, 0.875, 0.1168], ["Ga", 0.0042, 0.9965, 0.0761], ["Ga", 0.2516, 0.2503, 0.0753], ["Ga", 0.002, 0.4985, 0.0777], ["Ga", 0.2508, 0.7516, 0.0768], ["Ga", 0.495, 0.0055, 0.0776], ["Ga", 0.7474, 0.2545, 0.0774], ["Ga", 0.498, 0.5028, 0.0751], ["Ga", 0.7497, 0.7513, 0.0762], ["Sb", 0.1281, 0.3821, 0.0368], ["Sb", 0.3815, 0.1284, 0.034], ["Sb", 0.1392, 0.8781, 0.0342], ["Sb", 0.3749, 0.6374, 0.035], ["Sb", 0.625, 0.3769, 0.0359], ["Sb", 0.8811, 0.1342, 0.0408], ["Sb", 0.6166, 0.8821, 0.0386], ["Sb", 0.8899, 0.6314, 0.038], ["Ga", 0.9793, 0.2781, 0.9993], ["Ga", 0.2869, 0.985, 0.9908], ["Ga", 0.048, 0.727, 0.9934], ["Ga", 0.2287, 0.53, 0.996], ["Ga", 0.5287, 0.227, 0.9917], ["Ga", 0.7295, 0.0362, 0.0053], ["Ga", 0.4749, 0.7893, 0.9923], ["Ga", 0.779, 0.4885, 0.0], ["Ge", 0.0678, 0.6105, 0.7437], ["O", 0.9776, 0.3973, 0.5049], ["O", 0.9429, 0.6199, 0.4778], ["O", 0.1586, 0.511, 0.4865], ["Ba", 0.0648, 0.784, 0.6343], ["Ba", 0.5016, 0.2685, 0.8867], ["O", 0.3061, 0.915, 0.8317], ["O", 0.672, 0.0917, 0.686], ["O", 0.1663, 0.0415, 0.4985], ["O", 0.3649, 0.3674, 0.829], ["O", 0.1188, 0.6245, 0.8619], ["O", 0.9665, 0.8224, 0.8555], ["Ba", 0.2317, 0.2659, 0.9463], ["O", 0.2511, 0.1696, 0.6611], ["O", 0.6335, 0.2037, 0.8233], ["Ge", 0.3671, 0.2579, 0.5537], ["O", 0.9963, 0.4523, 0.4327], ["O", 0.8163, 0.4721, 0.5912], ["Ba", 0.5897, 0.5056, 0.5813], ["Ge", 0.4688, 0.7361, 0.5363], ["O", 0.3079, 0.1761, 0.8682], ["Ba", 0.3566, 0.9798, 0.9017], ["Ge", 0.0247, 0.0596, 0.506], ["O", 0.7847, 0.8297, 0.9011], ["Ba", 0.9804, 0.1104, 0.832], ["O", 0.7168, 0.7298, 0.4369], ["Ba", 0.1825, 0.2809, 0.4917], ["O", 0.4666, 0.8632, 0.5148], ["O", 0.9753, 0.1636, 0.4787], ["O", 0.8573, 0.5112, 0.8727], ["Ba", 0.0067, 0.0104, 0.9553], ["Ba", 0.2752, 0.9262, 0.5451], ["O", 0.9223, 0.0239, 0.8932], ["O", 0.4759, 0.8902, 0.7788], ["Ba", 0.5992, 0.9996, 0.8323], ["O", 0.1859, 0.4238, 0.6851], ["Ba", 0.9695, 0.6765, 0.9031], ["Ba", 0.4108, 0.1423, 0.6973], ["O", 0.3348, 0.7085, 0.5513], ["O", 0.0779, 0.0133, 0.7851], ["O", 0.299, 0.4626, 0.9611], ["O", 0.3473, 0.7071, 0.7994], ["Ba", 0.0066, 0.2329, 0.4181], ["O", 0.863, 0.2823, 0.8216], ["Ba", 0.384, 0.7239, 0.6216], ["O", 0.0063, 0.2463, 0.6303], ["Ba", 0.4833, 0.4463, 0.4778], ["Ba", 0.7688, 0.7696, 0.9703], ["O", 0.5405, 0.552, 0.4246], ["O", 0.8065, 0.6973, 0.5652], ["Ge", 0.1695, 0.5629, 0.6866], ["Ba", 0.7096, 0.0773, 0.9216], ["Ba", 0.7963, 0.2847, 0.4957], ["O", 0.1106, 0.6451, 0.4058], ["Ba", 0.9872, 0.9377, 0.7329], ["O", 0.8001, 0.8537, 0.7432], ["O", 0.6841, 0.6434, 0.8384], ["Ge", 0.0196, 0.4999, 0.4762], ["O", 0.3954, 0.2613, 0.5095], ["Ba", 0.5116, 0.0669, 0.4955], ["Ba", 0.2473, 0.011, 0.4341], ["O", 0.7075, 0.0821, 0.5035], ["O", 0.6508, 0.285, 0.7286], ["O", 0.5534, 0.7225, 0.9594], ["Ba", 0.4788, 0.5589, 0.8312], ["Ba", 0.6858, 0.8004, 0.6189], ["O", 0.4703, 0.5444, 0.8944], ["Ge", 0.7358, 0.2845, 0.8413], ["Ge", 0.2563, 0.2994, 0.8512], ["O", 0.801, 0.973, 0.9697], ["O", 0.8716, 0.3761, 0.9892], ["O", 0.1988, 0.3775, 0.8841], ["Ba", 0.2619, 0.4022, 0.7624], ["Ge", 0.7712, 0.5321, 0.8377], ["Ge", 0.8662, 0.908, 0.8737], ["O", 0.228, 0.0498, 0.9532], ["O", 0.6881, 0.457, 0.4855], ["O", 0.8622, 0.6605, 0.633], ["O", 0.1321, 0.6209, 0.9729], ["Ba", 0.4174, 0.6834, 0.7386], ["O", 0.5172, 0.6376, 0.5075], ["Ba", 0.8286, 0.7669, 0.8004], ["Ba", 0.5838, 0.1773, 0.6189], ["Ge", 0.7248, 0.2222, 0.6959], ["O", 0.0294, 0.6013, 0.6983], ["Ba", 0.999, 0.3269, 0.5725], ["Ba", 0.1396, 0.781, 0.8209], ["O", 0.3474, 0.2206, 0.7515], ["Ba", 0.0399, 0.7894, 0.4524], ["Ba", 0.7484, 0.648, 0.5033], ["Ba", 0.0888, 0.232, 0.6893], ["O", 0.4772, 0.2845, 0.6612], ["O", 0.4972, 0.8018, 0.8474], ["O", 0.3893, 0.3806, 0.4117], ["O", 0.0195, 0.2346, 0.9566], ["Ba", 0.3287, 0.3742, 0.6321], ["O", 0.8853, 0.8654, 0.4052], ["O", 0.7947, 0.2757, 0.4286], ["O", 0.6786, 0.4188, 0.8303], ["O", 0.4801, 0.2806, 0.9512], ["O", 0.0129, 0.9595, 0.6661], ["O", 0.7318, 0.2673, 0.8854], ["O", 0.6093, 0.7724, 0.684], ["Ba", 0.7487, 0.5004, 0.4264], ["O", 0.9783, 0.7907, 0.9579], ["O", 0.3522, 0.1207, 0.5669], ["O", 0.797, 0.9553, 0.837], ["O", 0.2412, 0.3346, 0.5603], ["O", 0.9951, 0.1051, 0.5482], ["O", 0.4535, 0.4967, 0.7518], ["O", 0.6435, 0.1103, 0.4092], ["O", 0.4731, 0.3218, 0.577], ["Ba", 0.5713, 0.4523, 0.6879], ["Ba", 0.6257, 0.9247, 0.725], ["O", 0.2117, 0.612, 0.7286], ["Ba", 0.8062, 0.9692, 0.547], ["O", 0.04, 0.0195, 0.4207], ["O", 0.2192, 0.6405, 0.654], ["O", 0.1558, 0.2716, 0.8196], ["Ba", 0.1689, 0.081, 0.6127], ["O", 0.7721, 0.4994, 0.7056], ["Ge", 0.4073, 0.8298, 0.814], ["O", 0.8554, 0.5477, 0.8021], ["Ba", 0.8661, 0.0818, 0.645], ["Ba", 0.8608, 0.3768, 0.9258], ["Ge", 0.8782, 0.6044, 0.5911], ["O", 0.2173, 0.2245, 0.43], ["O", 0.3831, 0.8871, 0.9714], ["O", 0.9519, 0.9377, 0.4968], ["O", 0.7436, 0.5354, 0.9569], ["O", 0.0265, 0.7304, 0.7618], ["O", 0.0184, 0.5822, 0.5829], ["O", 0.6404, 0.1324, 0.9816], ["O", 0.0537, 0.4861, 0.7636], ["Ba", 0.521, 0.3082, 0.7779], ["Ba", 0.6008, 0.7173, 0.8961], ["O", 0.2677, 0.7989, 0.4299], ["O", 0.7202, 0.2925, 0.6558], ["O", 0.4697, 0.9772, 0.4353], ["Ba", 0.8812, 0.4275, 0.6559], ["Ba", 0.2625, 0.0898, 0.7965], ["Ba", 0.2645, 0.5687, 0.9064], ["Ba", 0.0361, 0.4582, 0.8337], ["Ba", 0.1895, 0.5609, 0.5472], ["Ba", 0.8358, 0.3916, 0.7561], ["O", 0.5344, 0.0574, 0.889], ["O", 0.8671, 0.2218, 0.7057], ["O", 0.5471, 0.7323, 0.574], ["O", 0.4726, 0.5388, 0.629], ["Ba", 0.8122, 0.0243, 0.4486], ["O", 0.2149, 0.8769, 0.6033], ["Ba", 0.4885, 0.7597, 0.4447], ["Ba", 0.8049, 0.6923, 0.6982], ["Ba", 0.515, 0.5019, 0.9585], ["O", 0.7285, 0.9943, 0.6048]]}, "structure_after_r2scan": {"lattice_angstrom": [[12.272, 0.0, 0.0], [0.0, 12.272, 0.0], [0.0, 0.0, 39.416]], "sites_fractional": [["Ga", 0.9792, 0.9646, 0.3824], ["Ga", 0.2896, 0.2807, 0.3943], ["Ga", 0.035, 0.5237, 0.3926], ["Ga", 0.2282, 0.7227, 0.392], ["Ga", 0.529, 0.0208, 0.3953], ["Ga", 0.7217, 0.2182, 0.3914], ["Ga", 0.4711, 0.4786, 0.3909], ["Ga", 0.7758, 0.7649, 0.396], ["Sb", 0.1371, 0.3775, 0.3526], ["Sb", 0.383, 0.1263, 0.3541], ["Sb", 0.1307, 0.8644, 0.348], ["Sb", 0.3709, 0.6216, 0.3517], ["Sb", 0.6193, 0.3681, 0.3521], ["Sb", 0.8674, 0.1189, 0.3487], ["Sb", 0.6269, 0.8695, 0.3554], ["Sb", 0.8776, 0.6208, 0.3534], ["Ga", 0.0013, 0.2511, 0.3127], ["Ga", 0.2536, 0.0032, 0.3125], ["Ga", 0.997, 0.7452, 0.3111], ["Ga", 0.2504, 0.5019, 0.3107], ["Ga", 0.4982, 0.2469, 0.3113], ["Ga", 0.7423, 0.9919, 0.3114], ["Ga", 0.5006, 0.7501, 0.3133], ["Ga", 0.7491, 0.4971, 0.3131], ["Sb", 0.125, 0.125, 0.2724], ["Sb", 0.375, 0.375, 0.2724], ["Sb", 0.125, 0.625, 0.2724], ["Sb", 0.375, 0.875, 0.2724], ["Sb", 0.625, 0.125, 0.2724], ["Sb", 0.875, 0.375, 0.2724], ["Sb", 0.625, 0.625, 0.2724], ["Sb", 0.875, 0.875, 0.2724], ["Ga", 0.0, 0.0, 0.2335], ["Ga", 0.25, 0.25, 0.2335], ["Ga", 0.0, 0.5, 0.2335], ["Ga", 0.25, 0.75, 0.2335], ["Ga", 0.5, 0.0, 0.2335], ["Ga", 0.75, 0.25, 0.2335], ["Ga", 0.5, 0.5, 0.2335], ["Ga", 0.75, 0.75, 0.2335], ["Sb", 0.125, 0.375, 0.1946], ["Sb", 0.375, 0.125, 0.1946], ["Sb", 0.125, 0.875, 0.1946], ["Sb", 0.375, 0.625, 0.1946], ["Sb", 0.625, 0.375, 0.1946], ["Sb", 0.875, 0.125, 0.1946], ["Sb", 0.625, 0.875, 0.1946], ["Sb", 0.875, 0.625, 0.1946], ["Ga", 0.0, 0.25, 0.1557], ["Ga", 0.25, 0.0, 0.1557], ["Ga", 0.0, 0.75, 0.1557], ["Ga", 0.25, 0.5, 0.1557], ["Ga", 0.5, 0.25, 0.1557], ["Ga", 0.75, 0.0, 0.1557], ["Ga", 0.5, 0.75, 0.1557], ["Ga", 0.75, 0.5, 0.1557], ["Sb", 0.125, 0.125, 0.1168], ["Sb", 0.375, 0.375, 0.1168], ["Sb", 0.125, 0.625, 0.1168], ["Sb", 0.375, 0.875, 0.1168], ["Sb", 0.625, 0.125, 0.1168], ["Sb", 0.875, 0.375, 0.1168], ["Sb", 0.625, 0.625, 0.1168], ["Sb", 0.875, 0.875, 0.1168], ["Ga", 0.0051, 0.9951, 0.0766], ["Ga", 0.2535, 0.2482, 0.0755], ["Ga", 0.0022, 0.4974, 0.0781], ["Ga", 0.2502, 0.7513, 0.0768], ["Ga", 0.4936, 0.0064, 0.0776], ["Ga", 0.7467, 0.2548, 0.0782], ["Ga", 0.4975, 0.5027, 0.0756], ["Ga", 0.7495, 0.7514, 0.0767], ["Sb", 0.1261, 0.3764, 0.0379], ["Sb", 0.3823, 0.1287, 0.0333], ["Sb", 0.1341, 0.8741, 0.0343], ["Sb", 0.3736, 0.6336, 0.0356], ["Sb", 0.6238, 0.3753, 0.0367], ["Sb", 0.8782, 0.1307, 0.0423], ["Sb", 0.6144, 0.8794, 0.0396], ["Sb", 0.8885, 0.6301, 0.0388], ["Ga", 0.9744, 0.2728, 0.001], ["Ga", 0.281, 0.9814, 0.993], ["Ga", 0.0424, 0.719, 0.9937], ["Ga", 0.2281, 0.5208, 0.998], ["Ga", 0.5354, 0.2271, 0.9915], ["Ga", 0.7295, 0.0307, 0.0065], ["Ga", 0.4712, 0.7868, 0.9941], ["Ga", 0.7769, 0.4861, 0.002], ["Ge", 0.0419, 0.594, 0.7458], ["O", 0.9686, 0.399, 0.5069], ["O", 0.9803, 0.6253, 0.4889], ["O", 0.1646, 0.4835, 0.4871], ["Ba", 0.0504, 0.7842, 0.636], ["Ba", 0.492, 0.2479, 0.8862], ["O", 0.2955, 0.8973, 0.8366], ["O", 0.6612, 0.0893, 0.6847], ["O", 0.1731, 0.029, 0.4968], ["O", 0.3495, 0.3551, 0.8318], ["O", 0.092, 0.6106, 0.8635], ["O", 0.9357, 0.7994, 0.8551], ["Ba", 0.213, 0.2585, 0.947], ["O", 0.2284, 0.1574, 0.6634], ["O", 0.6102, 0.191, 0.8223], ["Ge", 0.3708, 0.2358, 0.5551], ["O", 0.9848, 0.4596, 0.4347], ["O", 0.7851, 0.5076, 0.5907], ["Ba", 0.5699, 0.5086, 0.58], ["Ge", 0.4614, 0.7279, 0.5371], ["O", 0.2927, 0.1659, 0.8723], ["Ba", 0.3314, 0.9748, 0.9032], ["Ge", 0.0328, 0.0497, 0.5054], ["O", 0.7649, 0.8295, 0.9036], ["Ba", 0.9633, 0.1003, 0.833], ["O", 0.7387, 0.7143, 0.4384], ["Ba", 0.1933, 0.2715, 0.4908], ["O", 0.4629, 0.8493, 0.5128], ["O", 0.9847, 0.1635, 0.4824], ["O", 0.845, 0.4767, 0.8759], ["Ba", 0.9988, 0.9979, 0.9559], ["Ba", 0.2781, 0.9219, 0.5444], ["O", 0.9204, 0.0055, 0.8929], ["O", 0.4311, 0.8934, 0.7752], ["Ba", 0.5793, 0.9883, 0.8296], ["O", 0.1773, 0.4271, 0.6829], ["Ba", 0.9382, 0.6581, 0.9037], ["Ba", 0.391, 0.1368, 0.6979], ["O", 0.3231, 0.7035, 0.5491], ["O", 0.0665, 0.9906, 0.7897], ["O", 0.2933, 0.45, 0.9626], ["O", 0.3207, 0.6971, 0.7986], ["Ba", 0.0076, 0.2321, 0.4186], ["O", 0.8401, 0.267, 0.8185], ["Ba", 0.3653, 0.7208, 0.622], ["O", 0.9941, 0.2467, 0.628], ["Ba", 0.4806, 0.4406, 0.4788], ["Ba", 0.7595, 0.7596, 0.9712], ["O", 0.5337, 0.5505, 0.4265], ["O", 0.8025, 0.7304, 0.5635], ["Ge", 0.1539, 0.5632, 0.6894], ["Ba", 0.6949, 0.0522, 0.9221], ["Ba", 0.7949, 0.2789, 0.4941], ["O", 0.1116, 0.6405, 0.4072], ["Ba", 0.9611, 0.9198, 0.7377], ["O", 0.7676, 0.8435, 0.7474], ["O", 0.6726, 0.6245, 0.8501], ["Ge", 0.0243, 0.4929, 0.4776], ["O", 0.397, 0.2422, 0.511], ["Ba", 0.5156, 0.0557, 0.4941], ["Ba", 0.2474, 0.0052, 0.4308], ["O", 0.7117, 0.0716, 0.503], ["O", 0.6349, 0.2804, 0.7277], ["O", 0.549, 0.7218, 0.9606], ["Ba", 0.4638, 0.5532, 0.8336], ["Ba", 0.6664, 0.8174, 0.6193], ["O", 0.4409, 0.5668, 0.8957], ["Ge", 0.7175, 0.2645, 0.8405], ["Ge", 0.2406, 0.2865, 0.8534], ["O", 0.7981, 0.9631, 0.9712], ["O", 0.8742, 0.378, 0.9914], ["O", 0.1798, 0.3661, 0.8851], ["Ba", 0.2453, 0.3937, 0.7667], ["Ge", 0.7524, 0.5102, 0.8435], ["Ge", 0.8499, 0.8964, 0.8742], ["O", 0.2183, 0.0447, 0.9555], ["O", 0.686, 0.45, 0.4848], ["O", 0.8389, 0.6864, 0.6334], ["O", 0.1334, 0.6149, 0.9757], ["Ba", 0.3904, 0.6752, 0.7379], ["O", 0.5205, 0.621, 0.5139], ["Ba", 0.7947, 0.7476, 0.8039], ["Ba", 0.5728, 0.1691, 0.6176], ["Ge", 0.7093, 0.2215, 0.6943], ["O", 0.0102, 0.5886, 0.7], ["Ba", 0.0162, 0.2926, 0.5671], ["Ba", 0.1168, 0.7705, 0.8225], ["O", 0.3324, 0.2137, 0.7536], ["Ba", 0.032, 0.789, 0.4496], ["Ba", 0.757, 0.636, 0.5035], ["Ba", 0.0708, 0.2433, 0.6872], ["O", 0.457, 0.2763, 0.6613], ["O", 0.5001, 0.7824, 0.8355], ["O", 0.3879, 0.3756, 0.4129], ["O", 0.0071, 0.2244, 0.9581], ["Ba", 0.3162, 0.3709, 0.63], ["O", 0.8843, 0.8665, 0.4049], ["O", 0.796, 0.2682, 0.4289], ["O", 0.6554, 0.4006, 0.8367], ["O", 0.4981, 0.2807, 0.9498], ["O", 0.9725, 0.9323, 0.6733], ["O", 0.7209, 0.2331, 0.8837], ["O", 0.5907, 0.7832, 0.6822], ["Ba", 0.7398, 0.4934, 0.4241], ["O", 0.973, 0.7763, 0.9571], ["O", 0.3778, 0.0999, 0.5703], ["O", 0.7766, 0.9501, 0.8393], ["O", 0.2339, 0.2831, 0.564], ["O", 0.0128, 0.0837, 0.5494], ["O", 0.4342, 0.4906, 0.7532], ["O", 0.6404, 0.1085, 0.4109], ["O", 0.4654, 0.3173, 0.5774], ["Ba", 0.5529, 0.446, 0.6864], ["Ba", 0.6037, 0.9267, 0.7249], ["O", 0.1873, 0.5987, 0.7336], ["Ba", 0.8124, 0.9575, 0.5472], ["O", 0.0356, 0.021, 0.4215], ["O", 0.2087, 0.659, 0.663], ["O", 0.1422, 0.2538, 0.8218], ["Ba", 0.178, 0.0826, 0.609], ["O", 0.7551, 0.4996, 0.7034], ["Ge", 0.3857, 0.8188, 0.8114], ["O", 0.8261, 0.5305, 0.8059], ["Ba", 0.8597, 0.0774, 0.6464], ["Ba", 0.828, 0.3508, 0.93], ["Ge", 0.8584, 0.6323, 0.5916], ["O", 0.2175, 0.218, 0.4297], ["O", 0.3775, 0.8836, 0.9735], ["O", 0.9548, 0.9327, 0.4958], ["O", 0.7359, 0.5282, 0.9588], ["O", 0.9947, 0.7105, 0.7648], ["O", 0.0002, 0.6121, 0.5872], ["O", 0.6446, 0.1291, 0.9822], ["O", 0.0291, 0.4676, 0.7647], ["Ba", 0.5059, 0.3045, 0.7775], ["Ba", 0.569, 0.7386, 0.8961], ["O", 0.2693, 0.7921, 0.4308], ["O", 0.7012, 0.2946, 0.655], ["O", 0.4692, 0.9694, 0.4349], ["Ba", 0.8584, 0.4304, 0.6506], ["Ba", 0.2514, 0.0716, 0.7972], ["Ba", 0.238, 0.5597, 0.9093], ["Ba", 0.0158, 0.4405, 0.8357], ["Ba", 0.1408, 0.6063, 0.5399], ["Ba", 0.8174, 0.3874, 0.7546], ["O", 0.5178, 0.0306, 0.8884], ["O", 0.8514, 0.2247, 0.704], ["O", 0.5273, 0.7357, 0.577], ["O", 0.4505, 0.533, 0.6299], ["Ba", 0.8136, 0.0227, 0.448], ["O", 0.2084, 0.877, 0.6036], ["Ba", 0.4789, 0.7563, 0.4448], ["Ba", 0.785, 0.6962, 0.6978], ["Ba", 0.5061, 0.503, 0.9573], ["O", 0.723, 0.0096, 0.6034]]}, "definitions": "The barrier for holes is the channel's valence edge less the insulator's, and that for electrons is the insulator's conduction edge less the channel's. By our own rule, the glass's valence edge passes over one filled level for every 20 anions, which in oxides usually puts it 0.2 to 0.7 eV under the highest, and with nitrogen can put it further. Its conduction edge passes over up to as many empty levels that are spread over fewer than ten atoms.", "run_times": ["r²SCAN and HSE06 on the channel's crystal in our DFT code (8 atoms): 64 s on 16 vCPUs (AMD EPYC).", "melt, quench and vibrations of the glass with PET-MAD, 6 runs (99 atoms): 1,692 to 2,263 s each on 4 vCPUs (AMD EPYC).", "r²SCAN relaxation of the glass in our DFT code, 6 runs (99 atoms): 200 to 810 s each on 16 vCPUs (AMD EPYC, Intel Xeon).", "levels of the glass in our DFT code, once with HSE06 and twice with dielectric-dependent PBE0, 6 runs (99 atoms): 395 to 1,035 s each on 16 vCPUs (AMD EPYC, Intel Xeon).", "melt and quench of the insulator on the channel with PET-MAD, 10 runs (243 atoms): 666 to 3,093 s each on 16 vCPUs (AMD EPYC, Intel Xeon).", "r²SCAN relaxation of the stack in our DFT code, 10 runs (243 atoms): 465 to 885 s each on 16 vCPUs (AMD EPYC, Intel Xeon)."]}